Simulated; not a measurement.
{"formula": "La4SiSbSe2", "space_group": "P2/m", "property": "Mössbauer parameters", "of": {"nucleus": "121Sb"}, "method": {"name": "r²SCAN+rVV10", "program": "dft", "known_error": "In our tests its isomer shifts missed 16 measured ones by 0.5 mm/s on average, and its quadrupole couplings missed 83 measured ones of various elements, three of them Sb's, by 10% in the median."}, "notes": ["The parameters are for atoms at rest. Velocities are for the γ ray of 37.13 keV. The coupling is eQVzz, for the ground level's tabulated quadrupole moment Q of −543 mb (Stone, IAEA, INDC(NDS)-0833, 2021).", "The isomer shift is against InSb, from the density at the nucleus by a straight line that is fitted to the measured shifts of 16 sites. In our tests that line put InSb itself at +0.47 mm/s, and not at zero. How well it ranks similar crystals hasn't been tested.", "Spin–orbit coupling is left out, which can move the gradients at and beside Sb. In our tests it moved some heavy elements' by next to nothing, and Bi's in Bi₂Se₃ by over half."], "values": {"sites": {"Sb": {"isomer_shift_mm_per_s": 1.12, "quadrupole_coupling_mm_per_s": -0.93, "Vzz_1e21_V_per_m2": 2.12, "asymmetry": 0.74, "Vzz_axis": "at 52° to its shortest bond (to La)"}}}, "structure": {"cell": {"a": 7.61, "b": 4.427, "c": 7.702, "beta": 109.49}, "sites": [["La", "2m", 0.2503, 0, 0.7608], ["La", "2n", 0.2442, 0.5, 0.2387], ["Si", "1a", 0, 0, 0], ["Sb", "1f", 0, 0.5, 0.5], ["Se", "1e", 0.5, 0.5, 0], ["Se", "1g", 0.5, 0, 0.5]], "relaxed_in": "r²SCAN+rVV10", "starting_structure": "a calculated one from the Alexandria database"}, "ground_state": {"method": "r²SCAN+rVV10", "program": "dft", "energy_above_hull_meV_per_atom": 32, "magnetic_order": "none"}, "notes_on_the_results": {"notes": ["By Löwdin's projections, Sb's valence shell holds 1.50 s and 3.86 p electrons, of which the p orbital along the axis of Vzz holds 1.30 electrons, and the two across it 1.28 each on average. These counts move charge from anions to cations, so they compare only between sites with like neighbours, and to about 0.03 electron. In our tests an imbalance of under 0.2 electron followed the gradient poorly. In a few test crystals an s electron was worth about −19 mm/s of shift, and a p electron +1."]}, "run_times": {"this_property": ["r²SCAN+rVV10 single point with electric field gradients, 2 runs (8 atoms): 23 s (768 k-points) and 48 s (1,764 k-points) on 16 vCPUs (AMD EPYC).", "r²SCAN+rVV10 single point (8 atoms, 384 k-points): 22 s on 16 vCPUs (AMD EPYC).", "Together these used 25 vCPU-minutes."]}}